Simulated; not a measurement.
{"formula": "Ba4MgAu3", "space_group": "Pmm2", "property": "electric field gradients and quadrupole couplings", "method": {"name": "r²SCAN", "program": "dft", "known_error": "These runs use's own PAW data, which differ from the ground state's."}, "notes": ["The gradients are for atoms at rest. Vzz is the tensor's principal value of largest size. A coupling is the size of eQVzz/h, for the isotope's tabulated quadrupole moment Q (Stone, IAEA, INDC(NDS)-0833, 2021). A site's number counts its element's sites in the structure's order.", "Spin–orbit coupling is left out, which can move the gradients at and beside Au. In our tests it moved some heavy elements' by next to nothing, and Bi's in Bi₂Se₃ by over half."], "caution": "Some of these results are doubtful; see the notes after them.", "structure": {"cell": {"a": 4.634, "b": 4.89, "c": 12.742}, "sites": [["Ba", "1a", 0, 0, 0], ["Ba", "1b", 0, 0.5, 0.2528], ["Ba", "1c", 0.5, 0, 0.4704], ["Ba", "1d", 0.5, 0.5, 0.7747], ["Mg", "1a", 0, 0, 0.6788], ["Au", "1b", 0, 0.5, 0.5685], ["Au", "1c", 0.5, 0, 0.2015], ["Au", "1d", 0.5, 0.5, 0.0509]], "relaxed_in": "r²SCAN", "starting_structure": "a calculated one from the Alexandria database"}, "values": {"sites": {"Ba1": {"Vzz_1e21_V_per_m2": 5.89, "asymmetry": 0.48, "isotope": "137Ba", "quadrupole_coupling_size_MHz": 33.6, "highest_NQR_line_MHz": 17.4}, "Ba2": {"Vzz_1e21_V_per_m2": 5.34, "asymmetry": 0.55, "isotope": "137Ba", "quadrupole_coupling_size_MHz": 30.5, "highest_NQR_line_MHz": 16.0}, "Ba3": {"Vzz_1e21_V_per_m2": 0.63, "asymmetry": 0.31, "isotope": "137Ba", "quadrupole_coupling_size_MHz": 3.58, "highest_NQR_line_MHz": 1.82}, "Ba4": {"Vzz_1e21_V_per_m2": -1.67, "asymmetry": 0.4, "isotope": "137Ba", "quadrupole_coupling_size_MHz": 9.56, "highest_NQR_line_MHz": 4.91}, "Mg": {"Vzz_1e21_V_per_m2": 1.32, "asymmetry": 0.55, "isotope": "25Mg", "quadrupole_coupling_size_MHz": 6.36, "highest_NQR_line_MHz": 1.81}, "Au1": {"Vzz_1e21_V_per_m2": 18.7, "asymmetry": 0.22, "Vzz_axis": "along a", "isotope": "197Au", "quadrupole_coupling_size_MHz": 248, "highest_NQR_line_MHz": 125}, "Au2": {"Vzz_1e21_V_per_m2": 7.6, "asymmetry": 0.66, "Vzz_axis": "along a", "isotope": "197Au", "quadrupole_coupling_size_MHz": 101, "highest_NQR_line_MHz": 53.8}, "Au3": {"Vzz_1e21_V_per_m2": 8.23, "asymmetry": 0.44, "Vzz_axis": "along a", "isotope": "197Au", "quadrupole_coupling_size_MHz": 109, "highest_NQR_line_MHz": 56.2}}}, "ground_state": {"method": "r²SCAN", "program": "dft", "energy_above_hull_meV_per_atom": 46, "magnetic_order": "none"}, "notes_on_the_results": {"notes": ["By Löwdin's projections in the DFT code, Au1's d orbitals hold 9.75 electrons, and dxy + dx²−y² − (dxz + dyz)/2 − dz² is −0.01, with z along the axis of Vzz; Au2's d orbitals hold 9.72 electrons, and dxy + dx²−y² − (dxz + dyz)/2 − dz² is 0.00, with z along the axis of Vzz; Au3's d orbitals hold 9.73 electrons, and dxy + dx²−y² − (dxz + dyz)/2 − dz² is +0.01, with z along the axis of Vzz. These counts move charge from anions to cations, so they compare only between sites with like neighbours, and to about 0.03 electron. A positive imbalance makes Vzz more positive, but uneven p orbitals, which aren't counted, often outweigh it.", "The gradient at Au1, Au2 and Au3 is less sure than the known error says. Those of linear gold(I) were 11 to 38% too small, and those of square-planar gold(III) up to 1.9 mm/s off, most of all where the measured one is near zero.", "At Ba1, Ba2, Ba3, Ba4 and Mg, a coarser mesh of k-points may change the gradient by up to a quarter, or by 0.04 × 10²¹ V/m² where it is small."]}, "run_times": {"this_property": ["r²SCAN single point with electric field gradients (8 atoms, 1,400 k-points): 3.4 min on 4 vCPUs (Intel Xeon).", "r²SCAN single point with electric field gradients on a coarser k-mesh as a check (8 atoms, 660 k-points): 92 s on 4 vCPUs (Intel Xeon).", "r²SCAN single point (8 atoms, 324 k-points): 55 s on 4 vCPUs (AMD EPYC).", "Together these used 23 vCPU-minutes."]}}